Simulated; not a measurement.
{"formula": "CaMoO4", "space_group": "I4_1/a", "property": "core-level binding energy in X-ray photoemission", "of": {"line": "Mo 3d5/2"}, "method": {"name": "HSE06 without the valence electrons' spin–orbit coupling, with a core electron taken out of one atom in a supercell of 96 atoms, and the valence electrons relaxed (ΔSCF)", "program": "dft", "known_error": "In our tests without moments, this calculation in HSE06 put 15 measured lines of elements past Ti too low by 0.4 to 2.8 eV, so only differences between one element's crystals should be set against measurements."}, "notes": ["The hole leaves the supercell charged. The DFT code adds 0.51 eV for its periodic images, with the electrons' permittivity of 3.7 to 3.8 that it gives in r²SCAN.", "Counted from the valence band's top, an energy tells as much of that top as of the atom's charge, and a spectrum that is counted from the Fermi level would lie higher.", "The energies are the calculation's own, with no measured line to set their scale. In the supercell, the DFT code's search for a lower state of the electrons was off. Satellites, vibrations and surfaces are left out.", "The remaining notes are on the crystal's structure and ground state.", "In a wide-gap oxide of Ti, V, Nb, Ta, Mo or W, the gap in r²SCAN is typically 0 to 15% below the measured edge of absorption, by our tests."], "caution": "The crystal's structure or ground state is in some doubt; see the notes after the results.", "values": {"binding_energy_from_the_valence_band_top_eV": 228.45, "counted_from": "the valence band's top"}, "structure": {"origin_choice": 2, "cell": {"a": 5.226, "c": 11.383}, "sites": [["Ca", "4a", 0, 0.25, 0.125], ["Mo", "4b", 0, 0.25, 0.625], ["O", "16f", 0.1506, 0.0075, 0.7097]], "relaxed_in": "r²SCAN", "starting_structure": "a measured one from the Crystallography Open Database"}, "ground_state": {"method": "r²SCAN", "program": "dft", "energy_above_hull_meV_per_atom": 0, "magnetic_order": "none"}, "notes_on_the_results": {"notes": ["The same calculation in plain r²SCAN gives 230.27 eV. Part of that difference is the core's own, and alike in all of the element's crystals.", "The remaining notes are on the crystal's structure and ground state.", "Learned potentials relaxed some other structures of this formula and put them higher, and DFT didn't calculate them, so one may still be lower."]}, "run_times": {"this_property": ["HSE06 single point (12 atoms, 72 k-points): 26 s on 16 vCPUs (AMD EPYC).", "r²SCAN DFPT permittivity and Born charges with their ground state (12 atoms, 75 k-points): 45 s on 16 vCPUs (Intel Xeon).", "pydefect, image-charge correction: 2 s on 4 vCPUs (AMD EPYC).", "HSE06 ΔSCF core-level binding energy from a ground state and a spin-polarised core-hole run (96 atoms, 9 k-points): 46 min on 32 vCPUs (AMD EPYC).", "r²SCAN single point (12 atoms, 72 k-points): 2 s on 4 vCPUs (AMD EPYC).", "r²SCAN ΔSCF core-level binding energy from a ground state and a spin-polarised core-hole run (96 atoms, 9 k-points): 2.4 min on 16 vCPUs (Intel Xeon).", "Together these used 25 vCPU-hours."]}}